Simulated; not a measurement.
{"formula": "KCaMnCl6", "space_group": "C2/c", "property": "effective masses", "method": {"name": "r²SCAN+U+rVV10 without spin–orbit coupling or phonons, as the bare bands' conductivity masses, averaged over each edge's carriers at 300 K", "program": "The DFT code and BoltzTraP2 26.3.1"}, "notes": ["A carrier's mass is the harmonic mean over directions.", "The distance to the next band is the least at one k-point, among the states within 0.1 eV of the edge.", "A density-of-states mass is that of one band with both spins which would hold as many carriers.", "The moments are held in their order, which a real crystal may have lost at 300 K. Another order, even of nearly the same energy, can halve or double a heavy mass.", "Values are capped at 50 mₑ. A heavier mass is only rough, and the interpolation's noise can make it far too light.", "These masses can depend strongly on the U, and with the same U two codes differed by a quarter in one of our tests. Real carriers in such a crystal may hop as small polarons, which are left out.", "Coordinates of k are in the reciprocal axes of the conventional cell.", "The remaining notes are on the crystal's structure and ground state.", "In our tests on five chlorides and bromides, the gap in r²SCAN with a U was up to 1.5 eV too narrow.", "r²SCAN+U+rVV10 can choose the wrong magnetic order, or give one to a crystal that really has none."], "caution": "Some of these results are doubtful; see the notes after them.", "values": {"electron_mass_mₑ": 19, "electron_masses_by_direction_mₑ": {"along b": 12, "at 21° from [101]": 16, "at 13° from [10−1]": "over 50"}, "electron_density_of_states_mass_mₑ": 8.2, "effective_density_of_conduction_states_at_300_K_per_cm3": 5.9e+20, "conduction_bottom_at": "zone-boundary point k = (0, 1, 0)", "distance_to_the_next_conduction_band_of_its_spin_eV": 0.0, "distance_to_the_conduction_bottom_of_the_other_spin_eV": 2.67, "hole_mass_mₑ": 15, "hole_masses_by_direction_mₑ": {"at 28° from a": 7.2, "along b": 29, "at 2° from [101]": 33}, "hole_density_of_states_mass_mₑ": 6.2, "effective_density_of_valence_states_at_300_K_per_cm3": 3.9e+20, "valence_top_at": "Γ", "distance_to_the_next_valence_band_of_its_spin_eV": 0.0, "distance_to_the_valence_top_of_the_other_spin_eV": 0.54}, "structure": {"cell": {"a": 6.948, "b": 11.243, "c": 12.984, "beta": 92.86}, "sites": [["K", "4a", 0, 0, 0], ["Ca", "4e", 0, 0.3204, 0.25], ["Mn", "4e", 0, 0.6653, 0.25], ["Cl", "8f", 0.1308, 0.4824, 0.8575], ["Cl", "8f", 0.1603, 0.1919, 0.8527], ["Cl", "8f", 0.2113, 0.1733, 0.3673]], "relaxed_in": "r²SCAN+U+rVV10 (U = 1.7 eV on Mn)", "starting_structure": "a calculated one from the Alexandria database"}, "ground_state": {"method": "r²SCAN+U+rVV10", "program": "dft", "energy_above_hull_meV_per_atom": 53, "magnetic_order": "ferromagnetic", "kind_of_order_is_decided_in_this_method": false}, "notes_on_the_results": {"notes": ["Electrons, whose edge lies at the zone-boundary point k = (0, 1, 0): 12.5 mₑ along b, 15.9 at 21° from [101] and 72 at 13° from [10−1], with a harmonic mean of 19.1. Their density-of-states mass, that of one band with both spins which would hold as many carriers as all their valleys do, is 8.19 mₑ. At the edge's own wavevector, the next band of its spin lies 0.08 eV higher. Among the states within 0.1 eV of the edge, that vertical distance falls to zero. The other spin's edge lies about 2.67 eV higher.", "The gap of these bands, 0.70 eV, is well under HSE06's, 1.81, but HSE06 can overstate the gaps of such compounds, so either may be the nearer.", "The remaining notes are on the crystal's structure and ground state.", "The crystal's relaxation began in space group P-31c with 18 atoms in the primitive cell, and didn't keep that symmetry.", "The magnetic order is undecided, since the lowest states are too close to rank with confidence.", "The gap depends on the order: in r²SCAN+U+rVV10 and on the same k-points, another state, with opposed spins and no net moment, has a gap that is 0.07 eV wider."], "on_the_method": {"known_error": "We have no test on magnets or on bands as narrow as its electrons' and holes', whose masses depend strongly on the functional and the U, and whose real carriers often hop as small polarons."}}, "run_times": {"this_property": ["r²SCAN+U+rVV10 single point with band energies, 5 runs (18 atoms, 96 k-points, spin-polarised): from 37 s (bands at 24 k-points) to 2.8 min (bands at 210 k-points) on 16 vCPUs (Intel Xeon), summing to 8.1 min.", "BoltzTraP2, band interpolation and Boltzmann transport (18 atoms, 4 bands, 233 irreducible k-points): 3 s on 4 vCPUs (Intel Xeon).", "Together these used 2.2 vCPU-hours."]}}